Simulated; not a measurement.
{"formula": "Be2Si2As3P", "space_group": "C2", "property": "spin–orbit splittings at the band edges", "method": {"name": "r²SCAN with spin–orbit coupling", "program": "dft", "known_error": "In our tests on 11 semiconductors with no atom heavier than tellurium, r²SCAN's split-off energies were typically 5% under the measured ones (in Carrier and Wei, arXiv:cond-mat/0403409), while its gaps are usually too narrow, and its spin splittings have had only one test against measurement (Sakano et al., arXiv:1205.3005)."}, "notes": ["The bands, and so the gap, were made self-consistent with spin–orbit coupling, with no atom moved.", "Coordinates of k are in the reciprocal axes of the conventional cell.", "The remaining notes are on the crystal's structure and ground state.", "The gap in r²SCAN is typically 20 to 30% too narrow, by our tests."], "structure": {"cell": {"a": 11.766, "b": 5.283, "c": 5.275, "beta": 116.52}, "sites": [["Be", "4c", 0.1219, 0, 0.8638], ["Si", "4c", 0.1232, 0.5137, 0.379], ["As", "2a", 0, 0.242, 0], ["As", "4c", 0.25, 0.2576, 0.7682], ["P", "2b", 0, 0.7696, 0.5]], "relaxed_in": "r²SCAN", "starting_structure": "a calculated one from the Open Quantum Materials Database"}, "values": {"r²SCAN_gap_without_the_coupling_eV": 1.26, "r²SCAN_gap_with_the_coupling_eV": 1.19, "valence_top_at": "near k = (0.01, 0, 0)", "conduction_bottom_at": "near k = (1, 0.01, 0)", "valence_split_off_energy_eV": 0.23, "valence_spin_splitting_meV": 1, "valence_spin_splitting_coefficient_α_eV_Å": 0.14, "conduction_spin_splitting_meV": 1, "conduction_spin_splitting_coefficient_α_eV_Å": 0.06}, "ground_state": {"method": "r²SCAN", "program": "dft", "energy_above_hull_meV_per_atom": 4, "magnetic_order": "none"}, "notes_on_the_results": {"notes": ["Without the coupling, the valence edge at Γ has three levels within 36 meV. With it, the second pair of levels there lies 24 meV lower than the first, and the third 248 meV lower. That fits one threefold level which the crystal field has split, with a split-off energy of 234 meV, though the levels' orbitals weren't examined.", "Without the coupling, the conduction edge isn't a threefold level that lies clear of the other bands, so it gets no split-off energy.", "Spins at the valence edge: the band's two branches lie within 1 meV of each other. Near Γ they part by 2αk, with a linear coefficient α of 0.14 eV Å along [1 0 −2] and next to nothing across it. The spins keep mostly to one axis, roughly along [1 0 3]. Their component along it makes up 98% of their squared length, with each direction of k weighted by its splitting squared. But the spin–orbit field that splits the branches keeps less to one axis than the spins do, since they follow it more fully along some axes than along others. The field's share, which is the largest α² over the sum of α² along α's three principal axes, is 91%, and counts as the overall share.", "Spins at the conduction edge: the band's two branches lie within 1 meV of each other. Near the zone-boundary point k = (1, 0, 0) they part by 2αk, with a linear coefficient α of 0.06 eV Å along [0 1 0] and next to nothing across it. The spins point towards the point or away from it, in a radial pattern, one way where k lies roughly along [0 0 1] and the other way where it lies across that. Their component along any one axis makes up at most 84% of their squared length, with each direction of k weighted by its splitting squared."]}, "run_times": {"this_property": ["r²SCAN+SOC single point with band energies (8 atoms, 60 k-points, with a search for the band edges): 55 s on 16 vCPUs (AMD EPYC)."]}}